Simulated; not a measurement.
{"formula": "MgFeP2O7", "space_group": "P-1", "property": "lattice thermal conductivity", "of": {"temperature_K": 600}, "method": {"name": "the phonons' Boltzmann equation with three-phonon, four-phonon and isotope scattering but none by spins, and wave-like tunnelling between branches, on forces from r²SCAN+U", "program": "The DFT code, phono3py 4.13 and FourPhonon 1.3, with our own scripts for the force constants", "known_error": "In our test of r²SCAN near 300 K on 44 crystals that are bonded in three dimensions, it lay typically 13% above single crystals' measured values and 50% above polycrystals', and one in ten was off by a factor of 2. None of those was a metal or a magnet, or held hydrogen."}, "notes": ["The crystal is taken as perfectly ordered, and any mixing of its elements on one kind of site, as in a solid solution, would usually lower the conductivity, and greatly if their masses differ widely.", "The conductivity is a mean over directions, for the perfect lattice as it is at 0 K, whether or not that survives to this temperature.", "The force constants were fitted to the forces in 70 randomly displaced supercells, with Born charges found by perturbation theory with PBEsol+U, on the crystal as relaxed in that, with a U of 3.5 eV on Fe.", "The forces are those of the antiferromagnetic state that was calculated, at 0 K. Heat that the spins carry is left out, and so is their scattering of phonons. That scattering would lower the lattice's part, above all where the spins are disordered. In our test at 300 K, MnF₂, MnO and MnTe, and NiO and Fe₂O₃ with a U, came out at 0.7 to 1.4 times their measured conductivities, but Cr₂O₃ at 3.4 times.", "The strongest bonds set the cubic forces' share, which says little of a loosely held atom.", "The carriers' medians are weighted by the heat that each mode carries, and that of the free path needn't be the product of the other two. These medians follow whichever modes still carry the heat, so more scattering can raise them.", "Branches are counted from the lowest at each wavevector.", "The phonons' mesh has 343 wavevectors, and a listed mode's share of the heat is that of all its equivalent wavevectors together. The modes nearest Γ also stand for the longer waves that the mesh misses, so their shares, and those of the lowest frequencies, depend on the mesh. The four-phonon rates are sampled at random, so the lifetime and share of a mode that is scattered mostly that way can be far off.", "Tunnelling between branches is in the conductivity, and is left out of the shares of the heat and of the medians.", "An element's sites are numbered in the order in which the structure lists them.", "The heat capacity and the diffusivity too are the vibrations' alone.", "Wavevectors q are in the reciprocal axes of the conventional cell.", "The remaining notes are on the crystal's structure and ground state.", "In our tests on oxides, the gap in r²SCAN with a U missed measured ones by 0.5 eV on average, and was about as often too wide as too narrow.", "r²SCAN+U can choose the wrong magnetic order, or give one to a crystal that really has none."], "caution": "The crystal's structure or ground state is in some doubt; see the notes after the results.", "values": {"conductivity_W_per_m_K": 2.8, "conductivity_by_axis_W_per_m_K": {"a": 3.5, "b": 2.3, "c": 2.9}, "principal_conductivities_W_per_m_K": [2.0, 2.9, 3.7], "isotopically_pure_conductivity_W_per_m_K": 2.9, "conductivity_in_100_nm_grains_W_per_m_K": 2.4, "conductivity_by_axis_within_one_100_nm_grain_W_per_m_K": {"a": 2.9, "b": 2.1, "c": 2.4}, "frequency_below_which_heat_is_carried_in_100_nm_grains_cm-1": {"50%": 78, "90%": 340}, "percent_of_heat_by_the_lowest_three_branches_in_100_nm_grains": 63, "lattice_thermal_diffusivity_mm2_per_s": 0.92, "isochoric_heat_capacity_MJ_per_m3_K": 3.09, "heat_carriers": {"median_free_path_nm": 12, "median_speed_km_per_s": 3.3, "median_lifetime_ps": 3.1, "percent_of_heat_capacity_that_carries_half_the_heat": 0.64}, "frequency_below_which_heat_is_carried_cm-1": {"50%": 72, "90%": 293}, "percent_of_heat_by_frequency_cm-1": {"0 to 50": 32, "50 to 100": 36, "100 to 150": 11, "150 to 200": 6, "200 to 250": 3, "250 to 300": 2, "300 to 350": 2, "350 to 400": 1, "400 to 450": 1, "450 to 500": 0, "over 500": 5}, "percent_of_heat_by_branch": {"1": 26, "2": 23, "3": 21, "4": 3, "5": 2, "6": 2, "7 to 66": 23}, "modes_that_carry_the_most_heat": [{"branch": 3, "at": "q = (0, 0, 1/7)", "equivalent_wavevectors": 2, "frequency_cm-1": 48, "speed_km_per_s": 6.3, "lifetime_ps": 11, "percent_of_heat": 3.3}, {"branch": 3, "at": "q = (1/7, 0, 1/7)", "equivalent_wavevectors": 2, "frequency_cm-1": 73, "speed_km_per_s": 7.8, "lifetime_ps": 5.5, "percent_of_heat": 2.7}, {"branch": 3, "at": "q = (1/7, 0, 0)", "equivalent_wavevectors": 2, "frequency_cm-1": 60, "speed_km_per_s": 7.4, "lifetime_ps": 5.9, "percent_of_heat": 2.7}, {"branch": 1, "at": "q = (0, 1/7, 0)", "equivalent_wavevectors": 2, "frequency_cm-1": 25, "speed_km_per_s": 3.5, "lifetime_ps": 28, "percent_of_heat": 2.7}, {"branch": 1, "at": "q = (1/7, 0, 0)", "equivalent_wavevectors": 2, "frequency_cm-1": 29, "speed_km_per_s": 3.5, "lifetime_ps": 24, "percent_of_heat": 2.4}, {"branch": 2, "at": "q = (1/7, 0, 0)", "equivalent_wavevectors": 2, "frequency_cm-1": 32, "speed_km_per_s": 3.8, "lifetime_ps": 19, "percent_of_heat": 2.3}, {"branch": 1, "at": "q = (0, 1/7, 1/7)", "equivalent_wavevectors": 2, "frequency_cm-1": 33, "speed_km_per_s": 5.0, "lifetime_ps": 13, "percent_of_heat": 2.3}, {"branch": 2, "at": "q = (0, 0, 1/7)", "equivalent_wavevectors": 2, "frequency_cm-1": 27, "speed_km_per_s": 3.5, "lifetime_ps": 24, "percent_of_heat": 2.2}], "heat_capacity_weighted_anharmonic_linewidth_percent_of_frequency": 4.0, "cubic_forces_at_classical_thermal_displacements_percent_of_harmonic": 19, "four_phonon_percent_of_heat_carrying_phonons_scattering": 16, "tunnelling_percent_of_conductivity": 25}, "structure": {"cell": {"a": 6.145, "b": 6.7, "c": 7.012, "alpha": 77.73, "beta": 64.78, "gamma": 79.95}, "sites": [["Mg", "2i", 0.1946, 0.1619, 0.3814], ["Fe", "2i", 0.4091, 0.3073, 0.6968], ["P", "2i", 0.1426, 0.635, 0.195], ["P", "2i", 0.2661, 0.8195, 0.7435], ["O", "2i", 0.0949, 0.9242, 0.6394], ["O", "2i", 0.0954, 0.7547, 0.9871], ["O", "2i", 0.1123, 0.3299, 0.629], ["O", "2i", 0.2169, 0.4137, 0.167], ["O", "2i", 0.3204, 0.7485, 0.2164], ["O", "2i", 0.4041, 0.6287, 0.6467], ["O", "2i", 0.4455, 0.9607, 0.7274]], "relaxed_in": "r²SCAN+U (U = 2.5 eV on Fe)", "starting_structure": "a calculated one from the Materials Project"}, "ground_state": {"method": "r²SCAN+U", "program": "dft", "energy_above_hull_meV_per_atom": 31, "magnetic_order": "antiferromagnetic"}, "notes_on_the_results": {"notes": ["The direction of the lowest principal value lies 37° from b.", "The conductivity would be 16% higher without four-phonon scattering, and unchanged in the relaxation-time approximation.", "Our own correction for the longest sound waves, which phono3py's mesh samples poorly, gives 12% of the conductivity.", "The grains' walls are taken to scatter every phonon. The conductivity in grains includes 0.70 W/(m K) of tunnelling, which was calculated again with the walls' scattering added to the modes' widths. The values by axis within one grain include tunnelling.", "Tunnelling isn't calculated again for the mean values without four-phonon scattering and with one isotope of each element, but is held at 0.70 W/(m K).", "By the fitted force constants, the lowest optical mode at Γ is 104 cm⁻¹, with 55% of its kinetic energy on Fe, 31% on O and 13% on P (10% on P1); and the lowest mode of the waves that double the cell, at q = (0, 0, 1/2), is 46 cm⁻¹, moving the atoms mostly along b, with 43% of its kinetic energy on O, 32% on Fe and 16% on P. A mode can be low because its atoms are heavy, so these shares needn't show which atom is held most loosely.", "A separate calculation of its harmonic spectrum, by frozen waves, found no imaginary mode at its own wavevectors.", "The remaining notes are on the crystal's structure and ground state.", "The crystal lies 31 meV per atom above another structure of this formula, one from the Materials Project in space group P-1 too but with its atoms arranged differently."]}, "run_times": {"this_property": ["Drawing of randomly displaced supercells: 7 s on 4 vCPUs (AMD EPYC).", "r²SCAN+U single point, 74 runs (spin-polarised): from 29 s (132 atoms, 2 k-points) to 6.1 min (220 atoms, 6 k-points) on 16 vCPUs, summing to 2.0 h.", "PBEsol+U single point, 3 runs (44 atoms, spin-polarised): from 13 s (18 k-points) to 38 s (80 k-points) on 16 vCPUs (AMD EPYC), summing to 67 s.", "PBEsol+U search for the lowest filling of the orbitals (44 atoms, 8 k-points, spin-polarised, light settings): 5.7 min on 4 vCPUs (Intel Xeon).", "PBEsol+U relaxation (44 atoms, 18 k-points, spin-polarised, 6 steps): 22 s on 16 vCPUs (AMD EPYC).", "PBEsol+U single point with band energies, 2 runs (44 atoms, 80 k-points, spin-polarised): 42 s (bands at 44 k-points) and 83 s (bands at 106 k-points) on 16 vCPUs (AMD EPYC).", "PBEsol+U DFPT permittivity and Born charges with their ground state (44 atoms, 18 k-points, further k-points of its own for the field's response, spin-polarised): 3.9 min on 16 vCPUs (AMD EPYC).", "phono3py and FourPhonon, phonon Boltzmann transport with three-phonon scattering and randomly sampled four-phonon processes, after a fit of force constants to given forces (22 atoms, 343 three-phonon q-points): 18 min on 16 vCPUs (AMD EPYC).", "Together these used 39 vCPU-hours."]}}